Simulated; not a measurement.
{"formula": "Hf2NiPt9", "space_group": "P4/mmm", "property": "relaxed structure and formation energy", "method": {"name": "r²SCAN", "program": "our DFT code", "known_error": "On magnetic metals in our tests, it missed measured formation enthalpies by 0.08 eV per atom and volumes by 2% on average. Its competing phases and elements may have used any of our builds. Put on one zero, their energies agreed within 0.13 meV per atom in nine of ten, but about one magnetic run in fifty ended in another state."}, "notes": ["A learned potential took the relaxation's first steps, and DFT finished it. No distortion of lower symmetry was looked for, except any that an order of spins or orbitals brings, so the crystal may be unstable against one.", "The values with spin–orbit coupling rest on a further run, with no atom moved and the spins started along c. All the others leave it out. In our tests on six compounds, our DFT code and VASP differed by 0.01 eV per atom on average in the coupling's effect on the formation energy.", "The hull is built from a list of measured and predicted phases of these elements, in the same method. Most of those were relaxed by a learned potential and then loosely by DFT, which in a few left the potential's cell as it was.", "In our tests the cohesive energies of 22 transition metals missed by 0.4 eV per atom on average, and a compound carries its elements' errors in proportion.", "The states at the Fermi level are averaged over about 0.1 eV.", "A label such as Pt1 counts that element's sites, in the structure's order.", "The formation energy is relative to hcp Hf, ferromagnetic fcc Ni and fcc Pt.", "Our list of phases has no other structure of this formula, so none was compared.", "r²SCAN can give a metal moments that are too large, or that the real one lacks, and can choose the wrong order."], "structure": {"cell": {"a": 3.964, "c": 11.879}, "sites": [["Hf", "2g", 0, 0, 0.3258], ["Ni", "1a", 0, 0, 0], ["Pt", "1c", 0.5, 0.5, 0], ["Pt", "2e", 0, 0.5, 0.5], ["Pt", "2h", 0.5, 0.5, 0.3315], ["Pt", "4i", 0, 0.5, 0.1622]], "relaxed_in": "r²SCAN", "before_relaxation": {"source": "a calculated one from the Alexandria database", "space_group": "P4/mmm", "cell": {"a": 3.994, "c": 11.94}, "sites": [["Hf", "2g", 0, 0, 0.3257], ["Ni", "1a", 0, 0, 0], ["Pt", "1c", 0.5, 0.5, 0], ["Pt", "2e", 0, 0.5, 0.5], ["Pt", "2h", 0.5, 0.5, 0.3313], ["Pt", "4i", 0, 0.5, 0.1618]]}}, "values": {"formation_energy_eV_per_atom": -0.796, "energy_above_hull_meV_per_atom": 9, "cohesive_energy_eV_per_atom": 6.5, "band_gap_eV": 0.0, "states_at_fermi_level_per_eV_per_atom": 0.63, "unenhanced_sommerfeld_coefficient_mJ_per_K2_per_mol_of_atoms": 1.49, "density_g_per_cm3": 19.31, "volume_Å3_per_atom": 15.56, "magnetic_order": "antiferromagnetic", "kind_of_order_is_decided_in_this_method": true, "net_moment_μB_per_formula_unit": 0.0, "formation_energy_with_spin_orbit_eV_per_atom": -0.772, "band_gap_with_spin_orbit_eV": 0.0, "states_at_fermi_level_with_spin_orbit_per_eV_per_atom": 0.65, "dimensions_of_bonding": 3, "is_polar": false, "nearest_neighbours_Å": {"Ni–Pt": 2.76, "Pt–Pt": 2.76, "Hf–Pt": 2.78}, "neighbours": {"Hf": "12 Pt (4 at 2.78, 4 at 2.80 and 4 at 2.87 Å) [cuboctahedron]", "Ni": "12 Pt (8 at 2.76 and 4 at 2.80 Å) [cuboctahedron]", "Pt1": "8 Pt at 2.76 Å and 4 Ni at 2.80 Å [cuboctahedron]", "Pt2": "8 Pt (4 at 2.80 and 4 at 2.82 Å) and 4 Hf at 2.87 Å [cuboctahedron]", "Pt3": "4 Hf at 2.80 Å and 8 Pt at 2.82 Å [cuboctahedron]", "Pt4": "2 Ni at 2.76 Å, 8 Pt (2 at 2.76, 4 at 2.80 and 2 at 2.82 Å) and 2 Hf at 2.78 Å [cuboctahedron]"}, "shortest_distances_of_other_pairs_Å": {"Hf–Ni": 3.87, "Hf–Hf": 3.96, "Ni–Ni": 3.96}, "lowest_mixture_of_other_formulas": [{"formula": "HfPt3", "space_group": "P6_3/mmc", "share_of_atoms": 0.6, "formation_energy_eV_per_atom": -1.15, "structure_is_from": "the Materials Project"}, {"formula": "NiPt2", "space_group": "I4/mmm", "share_of_atoms": 0.25, "formation_energy_eV_per_atom": -0.125, "structure_is_from": "Alexandria"}, {"formula": "HfPt8", "space_group": "I4/mmm", "share_of_atoms": 0.15, "formation_energy_eV_per_atom": -0.561, "structure_is_by_analogy": true}], "energy_above_that_mixture_meV_per_atom": 9}, "notes_on_the_results": {"notes": ["The relaxed crystal is itself among the listed phases, one from Alexandria."]}, "run_times": {"relaxation_and_ground_state": ["The learned potential PET-OMat, first guess at the structure, which DFT may not use (12 atoms): 8 s on 4 vCPUs (Intel Xeon).", "Our DFT code, r²SCAN single point (12 atoms, 50 k-points, spin-polarised): 33 s on 4 vCPUs (Intel Xeon).", "Our DFT code, r²SCAN relaxation, 2 runs (spin-polarised): 28 s (12 atoms, 196 k-points, 5 steps) and 40 s (24 atoms, 112 k-points, 4 steps) on 16 vCPUs.", "Our DFT code, r²SCAN single point, 2 runs (12 atoms, 256 k-points, light settings): 17 s and 44 s (spin-polarised) on 4 vCPUs (Intel Xeon).", "Our DFT code, r²SCAN single point, 7 runs (spin-polarised): from 16 s (24 atoms, 128 k-points, light settings) to 3.4 min (24 atoms, 280 k-points) on 16 vCPUs, summing to 7.5 min.", "Our DFT code, r²SCAN single point with band energies (24 atoms, 280 k-points, bands at 117 k-points, spin-polarised): 2.7 min on 16 vCPUs (Intel Xeon).", "Our DFT code, r²SCAN single point with density of states (24 atoms, 60 k-points, 480-point k-mesh for the density of states, spin-polarised): 1.9 min on 16 vCPUs (Intel Xeon).", "Our DFT code, r²SCAN+SOC single point with density of states (24 atoms, 60 k-points, 480-point k-mesh for the density of states): 4.6 min on 16 vCPUs (Intel Xeon).", "Together these used 4.9 vCPU-hours."]}}